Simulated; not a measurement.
{"defect": "La in place of Hf", "place": "2.8 Å from the electrode's outer plane at interface 1", "stack": "monoclinic HfO₂(001) between Ti₃AlC(001) electrodes", "series": ["La in place of the oxide's cation, in a stack of monoclinic HfO₂(001) between Ti₃AlC(001) electrodes, by its depth", "Impurities in place of the oxide's cation at interface 1, in a stack of monoclinic HfO₂(001) between Ti₃AlC(001) electrodes, by the element", "La in place of the oxide's cation at the interface, for monoclinic HfO₂ between electrodes, by the electrode"], "model": "The clean cell has 276 atoms and an area of 132 Å², with sides of 11.5 and 11.6 Å. It repeats the electrode and the oxide with no vacuum, so it's a shorted capacitor with two interfaces, whose outer planes of metal are 18.8 Å apart. The electrode is 5 atomic planes of cubic antiperovskite Ti₃AlC(001), ending in its planes of Ti and Al, as a stand-in for TiAlC. It's strained by −1.7% and −3.0% in the plane, to fit the oxide, which has r²SCAN's lattice. The oxide has its exact formula, with no further oxygen for the electrode. From interface 1 to 2, its planes of 10 cations have 10, 20, 20, 20, 20, 20 and 10 O atoms before, between and after them. The learned potential PET-MAD annealed its faces from 2200 K, with springs that kept the electrode whole and the layers from mixing. r²SCAN took the lowest of 2 such stacks, tried 14 local disturbances on it (none of the last round lowered it by over 0.06 eV), and relaxed its atoms and period. It is one model, and a real interface has many structures.", "method": "Plane-wave PAW DFT, with waves that fade out about a cutoff of 510 eV and end at 561, a shifted 2×2×1 k-mesh and 0.2 eV of Gaussian smearing, extrapolated to none. The meta-GGA r²SCAN relaxed all the atoms. The screened hybrid HSE06, the meta-GGA LAK and the GGA PBEsol are single points on its structures. Each functional's last run had a search for lower electronic states, and a free spin unless a note says otherwise. A hybrid gives the oxide the widest gap of these, and is the least suited to the metal. The learned potential PET-MAD relaxed 13 starts at this site. r²SCAN relaxed 3 of the resulting forms. Before r²SCAN's lowest form was chosen, another learned potential relaxed 64 distortions of the best so far, and r²SCAN relaxed 3 of the new forms that it gave. The lattice is the clean stack's. Every formation energy includes r²SCAN's step to a 4×4×1 mesh, which is +0.00 eV. The oxide's band edges are its bulk's in the same functional, lined up by the potential at its inner atoms. The cell is neutral, so any charge on the defect comes from the electrodes, whose Fermi level sets it. Every value is for this cell's 7.5 × 10¹³ defects per cm², with no correction to a lone defect. Inside the oxide that density favours smaller charges, lowers a positive defect's levels and raises a negative one's. No value has vibrations or temperature.", "known_errors": "Against 10 measured barriers for electrons, in stacks with stoichiometric interfaces, HSE06 was 1.34 eV off on average (42% of their size), mostly too low. That failed our check, as it did no better between like cases than predicting no change. Against 8 measured barriers for electrons, in stacks with oxidised interfaces, HSE06 was 0.80 eV off on average (25% of their size), mostly too low. That failed our check, as it did no better between like cases than predicting no change. A defect's shift of the barrier had the measured sign in 9 of 9 cases in HSE06, as a median over sites, though 7 of those medians were under 0.1 eV. No formation energy or size of a shift was checked. Where this model's barriers differ from a real gate's, a defect inside the oxide can take another charge there, and its energy differs by about its charge times that. In r²SCAN, doubling the cell's area (at one k-point) lowered the formation energies of charged defects inside the oxide by 0.07 to 0.21 eV in HfO₂ (four cases, averaging 3.5% of their mean size) and by 0.4 to 0.5 eV in SiO₂ (three, 23%). It moved two in amorphous Al₂O₃ by −0.1 and +0.7 eV, the second of which had rebuilt the small cell's glass, and two at an interface by up to 0.06 eV. A harder search, from other random starts, agreed within 0.02 eV in 22 of 23 sampled cases, and lowered one O vacancy in a glass by 1.4 eV (23%). Both used only PET-MAD. Further starts from another learned potential lowered 5 of 50 cases by over 0.1 eV, by a median of 0.4 eV (19%) and up to 4.8, and the method says whether this case had those. No search annealed, so a lower form can still be missed, above all in a glass.", "notes": ["In PBEsol the oxide's inner atoms hold a little charge at the Fermi level, in the tails of the electrode's states or in states of their own.", "With a free spin HSE06 makes a false magnet of this electrode (0.12 μB on its average atom), so its values here have no spin.", "In r²SCAN the spins of far atoms differ from the clean stack's, which adds noise to that energy."], "conventions": "A formation energy exchanges atoms with double hcp La and hcp Hf. A solid element has its r²SCAN structure and no spin, and a hybrid's energy for a metal is a doubtful zero. Edges and peaks count from the Fermi level, and the near atoms' places from the defect, with z rising through the oxide from interface 1 to 2. The barrier runs from the Fermi level to the oxide's conduction edge. The bands' shift fades towards a far electrode because the two are shorted. The barrier's shift follows that of the bands back to the nearer interface, and a positive one raises the electrode's effective work function. A peak is one in the density of Kohn–Sham states on the oxide's atoms near the defect, between −5 and +2.8 eV, and isn't a charge transition level. An orbital of both spins that lay wholly on those atoms would count as two states.", "the_site_in_the_clean_stack_in_r²SCAN": [{"atom": "Hf114", "bonds_angstrom": ["O 2.03", "O 2.04", "O 2.05", "O 2.11", "O 2.24", "O 2.38"], "bader_charge": 2.55}], "formation_energy_eV": {"HSE06": -0.76, "LAK": -0.25, "r²SCAN": -0.57, "PBEsol": -0.88}, "electron_barrier_of_the_clean_interface_eV": {"HSE06": 0.85, "LAK": 0.69, "r²SCAN": 0.57, "PBEsol": 0.41}, "shift_of_that_barrier_eV": {"HSE06": 0.12, "LAK": 0.15, "r²SCAN": 0.14, "PBEsol": 0.12}, "agreement_of_the_functionals": {"formation_energy": "the same sign in all, with a spread of 0.63 eV, or 102% of its mean size", "shift_of_the_barrier": "the same sign in all, with a spread of 0.03 eV, or 23% of its mean size"}, "relaxed_structure": {"r²SCAN": {"bonds_angstrom": {"La277": {"O120": 2.28, "O99": 2.3, "O104": 2.39, "O134": 2.45, "O129": 2.54, "O123": 2.55, "Al93": 3.31}}, "largest_move_of_a_host_atom_angstrom": {"within 5 Å": 0.33, "beyond": 0.12}, "near_atoms_angstrom": {"La277": [0.0, 0.0, 0.0], "O120": [-2.06, -0.49, 0.85], "O99": [1.95, 0.37, -1.17], "O104": [-0.61, 2.14, -0.88], "O134": [-0.34, 1.21, 2.1], "O129": [0.4, -1.96, 1.57], "O123": [2.08, 0.31, 1.43], "Al93": [-1.1, -0.33, -3.11], "Ti86": [1.67, -0.35, -2.88], "Hf140": [-2.29, 0.78, 2.52], "O105": [-1.01, -3.28, -0.72], "Hf108": [3.32, 1.14, 0.02], "Hf109": [0.97, -3.53, -0.11], "Hf138": [2.19, -1.53, 2.55], "Hf143": [1.42, 1.76, 2.93], "O118": [2.6, -2.57, 0.64], "Ti92": [-1.12, 2.36, -2.74]}}}, "electrons": {"HSE06": {"oxide_edges_nearest_the_defect_in_the_clean_stack_eV": {"valence": -4.83, "conduction": 0.85}, "those_edges_as_the_layer_of_defects_shifts_them_eV": {"valence": -4.79, "conduction": 0.9}, "peaks_that_it_adds_in_that_gap": "none found", "bader_electrons_gained_by_the_electrode": -0.08, "bader_charges": {"La277": 2.09, "O120": -1.33, "O99": -1.37, "O104": -1.4, "O134": -1.35, "O129": -1.39, "O123": -1.39}, "their_changes_from_the_clean_stack": {"O120": 0.03, "O99": 0.03, "O104": 0.0, "O134": 0.01, "O129": 0.03, "O123": 0.01}, "shift_of_the_oxide's_bands_eV_by_distance_from_that_interface": {"4 Å": 0.05, "7 Å": 0.08, "10 Å": 0.07, "12 Å": 0.04, "15 Å": 0.02}}, "LAK": {"oxide_edges_nearest_the_defect_in_the_clean_stack_eV": {"valence": -4.11, "conduction": 0.69}, "those_edges_as_the_layer_of_defects_shifts_them_eV": {"valence": -4.05, "conduction": 0.76}, "peaks_that_it_adds_in_that_gap": "none found", "bader_electrons_gained_by_the_electrode": -0.07, "bader_charges": {"La277": 2.09, "O120": -1.33, "O99": -1.35, "O104": -1.38, "O134": -1.35, "O129": -1.39, "O123": -1.39}, "their_changes_from_the_clean_stack": {"O120": 0.03, "O99": 0.03, "O104": 0.0, "O134": 0.01, "O129": 0.03, "O123": 0.01}, "spin_on_the_near_atoms_muB": 0.17, "shift_of_the_oxide's_bands_eV_by_distance_from_that_interface": {"4 Å": 0.07, "7 Å": 0.1, "10 Å": 0.08, "12 Å": 0.06, "15 Å": 0.03}}, "r²SCAN": {"oxide_edges_nearest_the_defect_in_the_clean_stack_eV": {"valence": -4.01, "conduction": 0.57}, "those_edges_as_the_layer_of_defects_shifts_them_eV": {"valence": -3.95, "conduction": 0.63}, "peaks_that_it_adds_in_that_gap": "none found", "bader_electrons_gained_by_the_electrode": -0.06, "bader_charges": {"La277": 2.05, "O120": -1.31, "O99": -1.34, "O104": -1.36, "O134": -1.33, "O129": -1.37, "O123": -1.36}, "their_changes_from_the_clean_stack": {"O120": 0.03, "O99": 0.03, "O104": 0.0, "O134": 0.01, "O129": 0.03, "O123": 0.01}, "spin_on_the_near_atoms_muB": 0.08, "shift_of_the_oxide's_bands_eV_by_distance_from_that_interface": {"4 Å": 0.07, "7 Å": 0.09, "10 Å": 0.08, "12 Å": 0.05, "15 Å": 0.03}}, "PBEsol": {"oxide_edges_nearest_the_defect_in_the_clean_stack_eV": {"valence": -3.56, "conduction": 0.41}, "those_edges_as_the_layer_of_defects_shifts_them_eV": {"valence": -3.51, "conduction": 0.47}, "peaks_that_it_adds_in_that_gap": "none found", "bader_electrons_gained_by_the_electrode": -0.05, "bader_charges": {"La277": 1.96, "O120": -1.26, "O99": -1.29, "O104": -1.31, "O134": -1.27, "O129": -1.31, "O123": -1.31}, "their_changes_from_the_clean_stack": {"O120": 0.03, "O99": 0.04, "O104": 0.0, "O134": 0.01, "O129": 0.03, "O123": 0.01}, "spin_on_the_near_atoms_muB": 0.0, "shift_of_the_oxide's_bands_eV_by_distance_from_that_interface": {"4 Å": 0.06, "7 Å": 0.08, "10 Å": 0.06, "12 Å": 0.04, "15 Å": 0.02}}}, "run_times": ["search of the defect's forms with the learned potential PET-MAD (276 atoms): 159 s on 16 vCPUs (AMD EPYC).", "relaxation with r²SCAN (276 atoms): 187 s on 16 vCPUs (AMD EPYC).", "single point with r²SCAN, 3 runs (276 atoms): 1,720 to 4,478 s each on 32 vCPUs (AMD EPYC, Intel Xeon).", "relaxation with r²SCAN, 5 runs (276 atoms): 1,048 to 3,759 s each on 32 vCPUs (AMD EPYC, AMD EPYC 9755, Intel Xeon).", "relaxation with r²SCAN, 2 runs (276 atoms): 46 to 68 s each on one H100.", "relaxations with a learned potential, and not DFT (276 atoms): 11 s on one shared H100.", "single point with r²SCAN (276 atoms): 109 s on one H200.", "single point with r²SCAN (276 atoms): 106 s on one H100.", "single point with HSE06, 2 runs (276 atoms): 100 to 821 s each on one H200.", "single point with HSE06 (276 atoms): 102 s on one H100.", "single point with LAK (276 atoms): 1,757 s on 32 vCPUs (AMD EPYC).", "single point with LAK (276 atoms): 199 s on one H100.", "single point with PBEsol (276 atoms): 1,761 s on 32 vCPUs (AMD EPYC).", "single point with PBEsol (276 atoms): 101 s on one H100."]}